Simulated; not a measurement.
{"formula": "Li3Mg2MoO6", "space_group": "C2/m", "property": "Bader charges", "method": {"name": "r²SCAN+U (U = 2.7 eV on Mo), with Bader's analysis of the density", "program": "our DFT code", "known_error": "In our tests on over 100 crystals, our DFT code's and VASP's mean charges of an element differed by 0.01 e in the median, and by about 0.3 e at most, in perchlorates, where our DFT code's match a calculation with all the electrons."}, "notes": ["Sites are numbered by element in the order of the structure's list, and are given only where an element's atoms differ by 0.05 e or more.", "A Bader charge is not an oxidation state: in a salt it's usually smaller, and in an alloy it also counts how the atoms share the space.", "Our own script averages the atoms' charges, and gives any maximum of the density on a bond between two like atoms of a non-metal or metalloid to those atoms.", "The remaining notes are on the crystal's structure and ground state.", "The gap in r²SCAN+U may be too narrow, but a U on Mo or W can also open a gap in a crystal that is really a metal.", "r²SCAN+U can choose the wrong magnetic order, or give one to a crystal that really has none.", "A U can give moments to a compound with one d electron that really has none, as it does the metal SrVO₃, and VO₂, whose ions really pair."], "structure": {"cell": {"a": 5.121, "b": 9.021, "c": 5.085, "beta": 108.82}, "sites": [["Li", "2a", 0, 0, 0], ["Li", "4g", 0, 0.3205, 0], ["Mg", "4h", 0, 0.1703, 0.5], ["Mo", "2d", 0, 0.5, 0.5], ["O", "4i", 0.2595, 0, 0.72], ["O", "8j", 0.2374, 0.3384, 0.7341]], "relaxed_in": "r²SCAN+U (U = 2.7 eV on Mo)", "starting_structure": "a calculated one from the Alexandria database"}, "values": {"mean_charges_e": {"Li": 0.9, "Mg": 1.75, "Mo": 2.61, "O": -1.47}, "charges_of_unlike_sites_e": {"O1": -1.41, "O2": -1.5}, "mean_basin_volumes_Å3": {"Li": 3.0, "Mg": 4.4, "Mo": 9.1, "O": 14.0}}, "ground_state": {"method": "r²SCAN+U", "program": "our DFT code", "energy_above_hull_meV_per_atom": 30, "magnetic_order": "antiferromagnetic"}, "run_times": {"this_property": ["Our DFT code, r²SCAN+U single point with Bader charges (24 atoms, 192 k-points, spin-polarised): 31 s on 16 vCPUs (Intel Xeon)."]}}